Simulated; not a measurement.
{"material": "amorphous In₂Ti₂O₇ on Si", "family": "amorphous insulators on silicon, germanium and other cubic channels", "design": {"channel": "Si", "host": "Ti", "guest": "In", "share": 0.5, "nitrogen": 0}, "what": "band alignment of amorphous In₂Ti₂O₇ and Si(001), as the mean of 10 stacks", "method": "A stack is periodic, with two abrupt interfaces on Si(001), and has no native oxide, interlayer, hydrogen or fixed charge. The insulator has just enough extra anions to take the electrons of the faces' cut bonds. The insulator was melted and quenched between the faces by the learned potential PET-MAD, with every mass set to 25 u, under restraints that keep the channel whole, its back bonds free of anions, the anions apart and the film unpolarised. Then r²SCAN relaxed it for up to about eight steps at one k-point, with the channel's inner planes held, and lined up the two sides by the potentials at their atoms. The insulator's edges are medians over 6 cells of the glass alone, which PET-MAD quenched and r²SCAN relaxed. They are from PBE0 with 1/ε∞ of exact exchange, in one snapshot of PET-MAD's zero-point and 300 K vibrations. The channel's edges are HSE06's at r²SCAN's lattice, with the valence edge raised as spin–orbit coupling raises r²SCAN's. The code is our DFT code, but for the channel's lattice and spin–orbit shift and the glass's ε∞, which are VASP's. The optical permittivity is from r²SCAN in VASP.", "check_against_measurements": {"summary": "This method failed its check, against internal photoemission from one group on 12 channels and photoemission from seven groups on silicon. Between channels, a change in the insulator's conduction edge over the channel's valence edge was 0.68 eV off (root mean square), where 0.5 was allowed and predicting no change gives 0.70. A change of insulator was 0.69 eV off for electrons, against 0.64, and 0.87 for holes, against 0.92. Without silica, both were about twice as far off as predicting no change. Against internal photoemission, the conduction edges of insulators other than silica lay 0.5 eV too low on silicon, on average, and 0.5 eV too high on germanium. Barriers for holes were 0.7 eV too high on average, and Al₂O₃'s and HfO₂'s on silicon 0.9 to 2.3 eV too high. Nine of the alloy channels weren't compared, SiGe among them. The channel's gap, which the barrier for electrons subtracts, is unchecked, as are the density, the permittivity and the bonds.", "properties": {}}, "caveats": ["The potential feels no long-range field, and it sets where the ions near the interface end up, and so the interface's dipole. Melting eight pairs again in r²SCAN moved their mean barriers by up to 0.7 eV, and the standard errors leave that out.", "A stack has a gap if r²SCAN gives it over 0.3 eV at its one k-point. The others are averaged in, and the mean is unsound if they are the majority.", "By our own rule, a cell is partly crystallised if its cations' strongest Bragg peak is over half a perfect crystal's. Glassy ones have 0.15 to 0.4 of it, and some lie between.", "The hybrid's gaps of these glasses can miss those of real films by about 2 eV either way. Silica's is 9.9 eV against a measured 8.9 (Afanas'ev and Stesmans, 2000)."], "against_photoemission": "This very pair wasn't compared. In the check's TiO₂ on Si, the barrier for holes is 1.13 eV above one group's measured value. This design may miss by another amount.", "percent_of_stacks_with_a_gap": 40.0, "channel_gap_ev": 1.117, "values": {"electron_barrier_ev": null, "hole_barrier_ev": null, "insulator_gap_ev": 4.401, "density_g_cm3": 5.03, "optical_permittivity": 4.481}, "standard_errors_of_sampling": {"electron_barrier_ev": 0.117, "hole_barrier_ev": 0.093, "insulator_gap_ev": 0.08, "density_g_cm3": 0.052, "optical_permittivity": 0.051}, "standard_deviation_between_stacks_ev": 0.287, "with_the_glass_edges_from": {"r2scan": {"electron_barrier_ev": null, "hole_barrier_ev": null}, "hse06": {"electron_barrier_ev": null, "hole_barrier_ev": null}, "dielectric_dependent_pbe0_at_rest": {"electron_barrier_ev": null, "hole_barrier_ev": null}}, "partly_crystallised_but_counted_with_the_rest": {"stacks": "0 of 10", "cells_of_the_glass": "0 of 6"}, "definitions": "The barrier for holes is the channel's valence edge less the insulator's, and that for electrons is the insulator's conduction edge less the channel's. By our own rule, the glass's valence edge passes over one filled level for every 20 anions, which in oxides usually puts it 0.2 to 0.7 eV under the highest, and with nitrogen can put it further. Its conduction edge passes over up to as many empty levels that are spread over fewer than ten atoms.", "notes_on_the_results": {"why_null": "Most of this design's stacks have no gap, so charge can cross their interfaces and pin the line-up. The mean barriers are left null, as are those of each stack with no gap."}, "run_times": ["r²SCAN and HSE06 on the channel's crystal in our DFT code (8 atoms): 26 s on 16 vCPUs (Intel Xeon).", "melt, quench and vibrations of the glass with PET-MAD, 6 runs (110 atoms): 2,303 to 4,123 s each on 4 vCPUs (AMD EPYC).", "r²SCAN relaxation of the glass in our DFT code, 6 runs (110 atoms): 194 to 642 s each on 16 vCPUs (AMD EPYC).", "levels of the glass in our DFT code, once with HSE06 and twice with dielectric-dependent PBE0, 6 runs (110 atoms): 297 to 494 s each on 16 vCPUs (AMD EPYC).", "melt and quench of the insulator on the channel with PET-MAD, 10 runs (225 atoms): 686 to 1,303 s each on 16 vCPUs (AMD EPYC, Intel Xeon).", "r²SCAN relaxation of the stack in our DFT code, 10 runs (225 atoms): 194 to 489 s each on 16 vCPUs (AMD EPYC, Intel Xeon)."]}